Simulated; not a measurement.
{"formula": "K2PaF6", "space_group": "P-62m", "property": "orbital make-up of the electronic states", "method": {"name": "r²SCAN, with Löwdin's projections of the states", "program": "our DFT code", "known_error": "In our tests on 61 crystals, our DFT code and VASP agreed within 0.05 eV on a centre and 1 point on a share nine times in ten, but another choice of orbitals often changes a share by 10 to 60% of itself, and typically moves a centre by 0.1 eV, or by 0.3 for an early metal's d and 0.7 for a metal's p."}, "notes": ["Our DFT code projects the states on free atoms' orbitals, made orthogonal by Löwdin's method, and our own script averages over energy, so counts and shares are approximate.", "A shell's centre is the mean energy of the middle 80% of its filled states, over all its element's atoms, and its marks are the means around their 10% and 90% points. Its count includes its share of the bonds, so a formally empty shell has one too.", "What a shell has below the lowest energy that is counted, as in the 2s bands of N, O and F, is left out, so its count can be short.", "Energies are from the valence-band top, and states are counted down to −12 eV, or −17 for K 3p. A shell may have gaps between its marks, so its centre is a mean and needn't be a level. Weight in a distant band can pull a mark far out, and the centre too.", "In reality the 5f states of Pa are much changed by spin–orbit coupling and by correlation, which are left out, so their figures are only a rough guide.", "The shares of the highest filled and the lowest empty state are means over any states that are degenerate with them. Those within 0.3 eV can differ, since a flatter band nearby can outweigh that state.", "The rest of the states lies in shells that aren't named, such as most elements' outer s, or in no orbital, as between the atoms. Most metals' empty p shells aren't projected on, so their neighbours' counts and shares take in part of that weight.", "The d shell of Pa is wide enough to take in part of the neighbours' states, so its weight in the filled states can be too high.", "The remaining notes are on the crystal's structure and ground state.", "Few compounds of Pa have been made, so a missing competing phase is likelier than usual.", "A partly filled 5f shell has several states in r²SCAN, and a calculation can end in one that is up to 0.1 eV per atom above the lowest, with another gap and another ranking of the magnetic orders.", "r²SCAN puts the filled 5f levels of protactinium too high and the empty ones too low, so the real gap may be much wider than r²SCAN's, as it was by 1.5 to 2 eV in our tests of three dioxides.", "With spin–orbit coupling a gap in r²SCAN is usually too narrow, so it needn't be nearer the real one than the gap without.", "r²SCAN can choose the wrong magnetic order, or give one to a crystal that really has none."], "caution": "The crystal's structure or ground state is in some doubt; see the notes after the results.", "values": {"filled_shells": {"K 3p": {"electrons_per_atom": 6.0, "centre_eV": -14.2, "lower_mark_eV": -14.3, "upper_mark_eV": -14.1}, "Pa 6d": {"electrons_per_atom": 1.1, "centre_eV": -7.4, "lower_mark_eV": -7.9, "upper_mark_eV": -6.1}, "Pa 5f": {"electrons_per_atom": 1.6, "centre_eV": -2.44, "lower_mark_eV": -7.0, "upper_mark_eV": 0.0}, "F 2p": {"electrons_per_atom": 5.5, "centre_eV": -6.23, "lower_mark_eV": -7.6, "upper_mark_eV": -5.3}}, "shares_within_0.3_eV_of_the_valence_band_top_percent": {"Pa 5f": 94, "F 2p": 5, "the rest": 1}, "shares_within_0.3_eV_of_the_conduction_band_bottom_percent": {"Pa 5f": 94, "F 2p": 4, "Pa 6d": 1, "the rest": 1}, "shares_of_the_highest_filled_state_percent": {"Pa 5f": 94, "F 2p": 5, "the rest": 1}, "shares_of_the_lowest_empty_state_percent": {"Pa 5f": 94, "F 2p": 4, "the rest": 1}}, "structure": {"cell": {"a": 6.565, "c": 3.741}, "sites": [["K", "2c", "1/3", "2/3", 0], ["Pa", "1b", 0, 0, 0.5], ["F", "3f", 0.23, 0, 0], ["F", "3g", 0.6537, 0, 0.5]], "relaxed_in": "r²SCAN", "starting_structure": "a calculated one from the Open Quantum Materials Database"}, "ground_state": {"method": "r²SCAN", "program": "our DFT code", "energy_above_hull_meV_per_atom": 0, "magnetic_order": "antiferromagnetic"}, "notes_on_the_results": {"notes": ["The highest energy at which K 3p holds most of the states is −14.05 eV, and the next band begins 5.85 eV above that.", "The remaining notes are on the crystal's structure and ground state.", "The ground state's moments on protactinium are the spins alone, without the orbital moments that spin–orbit coupling brings. The real moments on protactinium, and their order, may be quite different, or they may vanish.", "The ground state's band edges weren't searched for again with spin–orbit coupling, so its gap with that may be too wide."]}, "run_times": {"this_property": ["Our DFT code, r²SCAN single point with density of states (36 atoms, 5×5×5 k-mesh, 10×10×10 k-mesh for the density of states, spin-polarised): 39 min on 16 vCPUs (Intel Xeon)."]}}